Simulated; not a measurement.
{"title": "the first reaction of H₂O₂ near the Si–Si chain bond of (*Si)(*SiH)Si(OH)₂, on Si(110), with one H on each top Si atom (after 1 H₂O)", "sort": "an etchant's first reaction at a bond", "process": "chemical etching, by neutral molecules or atoms in a vacuum, with no ions, light or solvent", "equation": "the surface + H₂O₂(g) → H₂O (near the surface, with no covalent bond to it) + O (on the site's own Si49 and its neighbour Si58), with the surface's Si49–Si58 (the named bond) parted", "notation": "A star marks an atom that is bound to the rest of the solid, a dot a dangling bond, and (g) one molecule or atom in the gas.", "surface": "Si(110), with one H on each top Si atom. On the reacting Si atom, OH took the place of H. The surface had already been through (*Si)(*SiH)₂Si(OH) + H₂O(g) → (*Si)(*SiH)Si(OH)₂ + *SiH₂. Each earlier step gave the lowest such product that a search found, whatever its barrier.", "molecules": ["H₂O₂, hydrogen peroxide"], "method": {"slab": "The slab was cut from the bulk crystal, with 5 atomic layers and an H-capped back. The lowest layer and its H are held. For this record DFT relaxed all but the 24 held atoms of the slab's 88 (Si₆₀H₂₆O₂), in a periodic cell of 11.53 by 10.87 Å at 90° (1.25 nm²) that is 27.5 Å high. The cell's sides and the held atoms' places were set beforehand, with our DFT code, another plane-wave PAW code.", "dft": "Plane-wave PAW DFT in VASP 6.6.1, with a cutoff of 500 eV, a 2×2 mesh of k-points shifted from Γ by 0.5 and 0.5 of a step, Gaussian smearing of 0.01 eV and a dipole correction. Each gas is one molecule in a box, at the same cutoff. The PAW datasets are VASP's H_GW, O_GW_new and Si, whose projectors are applied in real space on slabs. Structures were converged on r²SCAN+rVV10's own forces, to 0.03 eV/Å unless a doubt says otherwise, by our optimiser, in which a learned potential only chooses the next point. Each energy is then a single point from a fresh start, with its total moment held at a whole number. Where a closed shell on a slab had orbitals that polarise easily, or a narrow gap, a start with opposed moments was tried too, and a triplet if that won, if the gap was narrow or, in r²SCAN+rVV10, if one atom had filled and empty levels close together. A molecule with a small gap was tried at other total moments. Other methods began from r²SCAN+rVV10's moments, and on a slab kept an open shell's total. The lowest state is given, and that search can miss a lower one. The values in HSE06-D3(BJ), rev-vdW-DF2 and RPBE are such single points on r²SCAN+rVV10's structures, and not those methods' own minima or saddles. RPBE has no dispersion term, so can put a state that dispersion binds, as it does a large adsorbed molecule, far too high. Short launches in RPBE start each run, seed its spins, and print the charges of r²SCAN+rVV10's orbitals, which they then hold still. Their energies and forces, of which VASP can warn, aren't used. HSE06's exact exchange is on VASP's coarser grid (PRECFOCK = Fast), which by an estimate puts about 1% of such cases off by 0.02 to 0.05 eV, or over 10% of a small value.", "search": "Paths were searched with the potential PET-MAD (PET-MAD-S 1.6, learned from r²SCAN without spin), with D3(BJ) added. From 3 choices of reacting atoms it relaxed 144 poses with the bonds half made, tried to climb from 24 of them to saddles, and drove the bonds from 10 other starts, and found 16 paths, repeats included. The choices were of these sorts: end on; side on. 6 of the lowest paths were then tried in DFT. The record gives one that runs downhill from the gas if there is one, and otherwise the lowest, preferring those without side reactions. Each saddle has a negative curvature in DFT, and was followed down on both sides. A lower path, or another reaction altogether, may exist. Any barrier between the gas and the path's start wasn't searched for in DFT. Beside those counts, a second search from 40 new starts, with another learned potential, offered DFT no further path. Paths that begin after some other reaction were refused.", "clusters": "A value “on a cluster” is the slab's in HSE06-D3(BJ), plus the named method's less HSE06-D3(BJ)'s on H18O4Si6, which is cut from each structure around the reacting atoms, with H on its 10 cut bonds. A gas is its own cluster. Those runs are PySCF's, all-electron and scalar-relativistic (X2C), with density fitting and no counterpoise correction. The functionals are in x2c-TZVPPall with added diffuse functions, and the VV10 and rVV10 terms are evaluated on densities that were converged without them. CCSD(T) is on restricted Hartree–Fock orbitals in x2c-TZVPPall, with a frozen core, and without the empty natural orbitals that MP2 and HSE06 hardly fill. MP2 adds those orbitals and the step to x2c-QZVPPall with diffuse functions, without extrapolating. Whatever the cluster leaves out, such as most of a molecule's binding by dispersion, stays the hybrid's. As a test of the cut, the change from r²SCAN+rVV10 to HSE06-D3(BJ) in the barrier differs by 0.03 eV between cluster and slab, or 5% of that value. In six steps of deposition, ωB97M-V's values on a cluster lay a mean 0.07 eV (6%) from its values on the whole slab in our DFT code, mostly binding more, and 0.19 eV (25%) for one adsorption.", "zero_point_terms": "They are harmonic, from the vibrations of 12 atoms at and around the reacting bonds, with all the others held. DFT's are from central differences of 0.03 Å, which soften the turning of an X–H, so that a free H₂'s or HF's reads up to about 200i cm⁻¹. "}, "known_errors": ["Where 17 saddles from the same search were set against experiments, mostly for small molecules on silicon and metals, r²SCAN+rVV10's energy from the gas was off by 0.38 eV on average (70% of their mean size), and too low in 16. Against seven measured activation energies of eliminations from silanes, halodisilanes and germanes in the gas, r²SCAN+rVV10 with zero-point terms was off by 0.18 eV on average (8%), and missed our mark on the changes between like reactions (0.28 eV off, or about 100% of their mean size). On those molecules ωB97M-V (7%) and CCSD(T) (5%) met our marks. The highest step of one atom's removal didn't predict the measured activation energies of eight whole etches of Si and SiO₂, and missed our mark. Three of those, all by halogens or their atoms, had a stage for which no path to a stable product was found, and the other five were off by 0.8 eV on average (about 80%). These checks, and any counts of repeated searches, are from calculations in our DFT code, another code. The quickest 26 of 28 steps that were searched afresh in both codes had the same sort of outcome, though in one a search found only a part of the path. Their r²SCAN+rVV10 barriers and other energies differed by a mean 0.018 eV (under 2%), and by at most 0.05 eV but for two reaction energies (0.13 and 0.28 eV), whose searches probably found different products. The other 2 weren't compared.", "In a random 44 steps with a whole barrier, a harder search from another seed moved that by a mean 0.04 eV (3%), and lowered no highest saddle by over 0.05 eV, but in two it found only a barrier 0.3 or 0.5 eV (5 or 48%) higher. Of eight with a partial or stray path, it lowered one by 1.05 eV (75% of those barriers' mean). Of 11 with no barrier, it gave a saddle in one. ", "Energies are electronic ones, extrapolated to no smearing, with no zero-point, thermal or entropy terms and no spin–orbit coupling. They hold for this slab and coverage, and the slab's size wasn't varied for this case.", "A surface that earlier steps prepared may not be in its lowest form. ", "Only this bond was searched, so the etchant may react more easily at another. ", "An earlier step can leave the site far uphill, by up to 4 eV on diamond and SiC and about 1 eV on H-ended (110) faces of Si and Ge. The next step can relieve that strain, which may then be half or more of its reaction energy."], "doubts": ["Some of these results are doubtful; see the notes after them."], "reacting_bonds": {"mechanism_searched": "A search for the cleavage of just this bond found no path from the whole etchant and surface. So this one asked only for one O–O bond's parting beside it, and the equation tells what followed.", "how_the_search_began": "end on", "bonds_to_break": ["O89–O90"], "pairs_that_the_search_drew_together": ["Si49–O89"]}, "outcome": "One saddle was found on the path.", "values": [{"quantity": "barrier", "definition": "The energy of the saddle less that of the adsorbed complex. The path itself starts 0.31 eV above the latter, and no barrier between those two was calculated.", "eV": {"r²SCAN+rVV10": 0.69, "CCSD(T) on a cluster": 1.06, "HSE06-D3(BJ)": 1.07, "rev-vdW-DF2": 0.6, "RPBE": 0.79, "ωB97M-V on a cluster": 1.25}, "agreement": "The slab's 3 methods with dispersion span 0.47 eV, or 68% of r²SCAN+rVV10's value.", "zero_point_term_to_add_eV": {"r²SCAN+rVV10": -0.07}}, {"quantity": "saddle's energy from the gas", "definition": "The energy of the saddle less that of the reactants apart. It's negative where the saddle lies below the gas's level.", "eV": {"r²SCAN+rVV10": 0.07, "CCSD(T) on a cluster": 0.54, "HSE06-D3(BJ)": 0.53, "rev-vdW-DF2": 0.02, "RPBE": 0.61, "ωB97M-V on a cluster": 0.73}, "agreement": "The slab's 3 methods with dispersion agree on the sign, and span 0.51 eV. RPBE, without dispersion, has the same sign as r²SCAN+rVV10.", "zero_point_term_to_add_eV": {"r²SCAN+rVV10": 0.01}}, {"quantity": "reverse barrier", "definition": "The energy of the saddle less that of the path's end.", "eV": {"r²SCAN+rVV10": 5.65, "CCSD(T) on a cluster": 6.29, "HSE06-D3(BJ)": 5.95, "rev-vdW-DF2": 5.19, "RPBE": 5.2, "ωB97M-V on a cluster": 6.45}, "agreement": "The slab's 3 methods with dispersion span 0.76 eV, or 13% of r²SCAN+rVV10's value.", "zero_point_term_to_add_eV": {"r²SCAN+rVV10": -0.03}}, {"quantity": "adsorption energy", "definition": "The energy of the adsorbed complex less that of the reactants apart. It's negative where the gas binds, before it reacts. Only places near the reacting sites were searched.", "eV": {"r²SCAN+rVV10": -0.62, "CCSD(T) on a cluster": -0.52, "HSE06-D3(BJ)": -0.55, "rev-vdW-DF2": -0.57, "RPBE": -0.18, "ωB97M-V on a cluster": -0.52}, "agreement": "The slab's 3 methods with dispersion agree on the sign, and span 0.07 eV, or 11% of r²SCAN+rVV10's value. RPBE, without dispersion, has the same sign as r²SCAN+rVV10.", "zero_point_term_to_add_eV": {"r²SCAN+rVV10": 0.08}}, {"quantity": "reaction energy", "definition": "The energy of the path's end less that of the reactants apart. It's negative where the step releases energy. The product is the minimum in which this path ends, and may not be the lowest.", "eV": {"r²SCAN+rVV10": -5.58, "CCSD(T) on a cluster": -5.75, "HSE06-D3(BJ)": -5.42, "rev-vdW-DF2": -5.17, "RPBE": -4.58, "ωB97M-V on a cluster": -5.72}, "agreement": "The slab's 3 methods with dispersion agree on the sign, and span 0.41 eV, or 7% of r²SCAN+rVV10's value. RPBE, without dispersion, has the same sign as r²SCAN+rVV10.", "zero_point_term_to_add_eV": {"r²SCAN+rVV10": 0.04}}], "rate_constants": {"about": "log₁₀ of rates in s⁻¹ over one saddle at one site, by harmonic transition-state theory. Each takes its method's energies, and r²SCAN+rVV10's quantum vibrations of the atoms that the zero-point terms cover, with those under 50 cm⁻¹ raised to that. The spread is that of the methods with dispersion. It isn't the whole error, since tunnelling, other paths, anharmonic motion and the other atoms' entropy are left out. None is given where a barrier is too low for the theory, or from a molecule that the method binds by under 3kT. They haven't been checked against measurements, and aren't rates of growth or etching.", "tables": [{"of": "From the gas over the saddle. It's for a free site and an ideal gas at 1 Torr, and holds while adsorbed molecules mostly desorb again. None is given where they would mostly fill the site.", "rates": [{"celsius": 25, "log10_per_second": {"r²SCAN+rVV10": -0.1, "CCSD(T) on a cluster": -8.0, "HSE06-D3(BJ)": -7.7, "rev-vdW-DF2": 0.8, "RPBE": -9.2, "ωB97M-V on a cluster": -11.1}, "spread_in_decades": 11.9}, {"celsius": 250, "log10_per_second": {"r²SCAN+rVV10": 0.6, "CCSD(T) on a cluster": -3.9, "HSE06-D3(BJ)": -3.7, "rev-vdW-DF2": 1.1, "RPBE": -4.6, "ωB97M-V on a cluster": -5.7}, "spread_in_decades": 6.8}, {"celsius": 600, "log10_per_second": {"r²SCAN+rVV10": 1.2, "CCSD(T) on a cluster": -1.5, "HSE06-D3(BJ)": -1.4, "rev-vdW-DF2": 1.5, "RPBE": -1.9, "ωB97M-V on a cluster": -2.6}, "spread_in_decades": 4.1}]}, {"of": "From the adsorbed complex over the saddle. The molecule can desorb instead, so this doesn't rank gases by how readily they react.", "rates": [{"celsius": 25, "log10_per_second": {"r²SCAN+rVV10": 1.6, "CCSD(T) on a cluster": -4.7, "HSE06-D3(BJ)": -4.9, "rev-vdW-DF2": 3.2, "RPBE": -0.1, "ωB97M-V on a cluster": -7.9}, "spread_in_decades": 11.1}, {"celsius": 250, "log10_per_second": {"r²SCAN+rVV10": 6.3, "CCSD(T) on a cluster": 2.7, "HSE06-D3(BJ)": 2.6, "rev-vdW-DF2": 7.1, "RPBE": null, "ωB97M-V on a cluster": 0.9}, "spread_in_decades": 6.2}, {"celsius": 600, "log10_per_second": {"r²SCAN+rVV10": 8.8, "CCSD(T) on a cluster": 6.7, "HSE06-D3(BJ)": 6.6, "rev-vdW-DF2": 9.4, "RPBE": null, "ωB97M-V on a cluster": 5.6}, "spread_in_decades": 3.8}]}, {"of": "Backwards from the path's end over the saddle.", "rates": [{"celsius": 25, "log10_per_second": {"r²SCAN+rVV10": -83.3, "CCSD(T) on a cluster": -94.1, "HSE06-D3(BJ)": -88.4, "rev-vdW-DF2": -75.6, "RPBE": -75.7, "ωB97M-V on a cluster": -96.8}, "spread_in_decades": 21.2}, {"celsius": 250, "log10_per_second": {"r²SCAN+rVV10": -42.6, "CCSD(T) on a cluster": -48.8, "HSE06-D3(BJ)": -45.5, "rev-vdW-DF2": -38.2, "RPBE": -38.3, "ωB97M-V on a cluster": -50.3}, "spread_in_decades": 12.1}, {"celsius": 600, "log10_per_second": {"r²SCAN+rVV10": -21.0, "CCSD(T) on a cluster": -24.7, "HSE06-D3(BJ)": -22.7, "rev-vdW-DF2": -18.4, "RPBE": -18.4, "ωB97M-V on a cluster": -25.6}, "spread_in_decades": 7.2}]}]}, "states": {"about": "All of these are r²SCAN+rVV10's, unless a key names another method. An atom's number is its place in the cell, and a bonded neighbour is any atom within about 1.3 times the sum of the covalent radii, which at a saddle can be a mere contact. Energies count from the surface before the step, with any arriving gas far away. An imaginary wavenumber is from DFT's curvature along a direction that the optimiser's model gave, so its size is roughly a lower limit. Stiff vibrations are the harmonic ones above 1300 cm⁻¹, of the atoms around the reacting bonds alone. A slab's gap and edges are those of the whole thin slab at its k-points, surface states and underside included, so they aren't the material's own. Those points omit Γ, so they can overstate even the slab's gap, and serve only to compare states. Where a molecule has no bound empty level, its LUMO is a state of its box. The dipole is the whole cell's, and is positive where its positive end is on top. Bader's charges are left out where their basins were doubtful, and on a slab with covalent bonds between like atoms, where their signs can mislead. Hirshfeld's are on another scale, and are usually several times smaller. ", "in_order": [{"state": "the surface before the step", "is": "a minimum", "stiff_vibrations_per_cm": [2143, 3754, 3783], "bonded_neighbours_Å": {"Si49": "O84 1.66, O86 1.67, Si58 2.37, Si46 2.41"}, "hirshfeld_charges_e": {"Si49": 0.29}, "gap_eV": {"r²SCAN+rVV10": 2.04, "HSE06-D3(BJ)": 2.48}, "band_edges_from_the_vacuum_eV": {"r²SCAN+rVV10": {"highest_filled": -5.18, "lowest_empty": -3.14}, "HSE06-D3(BJ)": {"highest_filled": -5.43, "lowest_empty": -2.95}}, "dipole_e_Å": 0.07}, {"state": "the arriving gas", "is": "a molecule of H₂O₂", "lengths_Å": {"O89–O90": 1.45}, "stiff_vibrations_per_cm": [1326, 1430, 3721, 3733], "bonded_neighbours_Å": {"O89": "H91 0.97, O90 1.45", "O90": "H92 0.97, O89 1.45"}, "hirshfeld_charges_e": {"O89": -0.16, "O90": -0.16}, "homo_lumo_gap_eV": {"r²SCAN+rVV10": 5.91, "HSE06-D3(BJ)": 7.35}}, {"state": "the adsorbed complex", "is": "a minimum off the path, the lowest that was found with the gas whole, which may lie at another site", "energy_eV": -0.62, "lengths_Å": {"O89–O90": 1.45, "H91–O84": 1.74, "O90–H88": 1.79}, "stiff_vibrations_per_cm": [1337, 1525, 2142, 3337, 3435, 3705, 3720], "bonded_neighbours_Å": {"O84": "H85 0.97, Si49 1.68", "H88": "O86 0.98", "O89": "H91 0.99, O90 1.45", "O90": "H92 0.97, O89 1.45", "H91": "O89 0.99"}, "hirshfeld_charges_e": {"O84": -0.25, "H88": 0.11, "O89": -0.15, "O90": -0.1, "H91": 0.1}, "gap_eV": {"r²SCAN+rVV10": 2.04, "HSE06-D3(BJ)": 2.48}, "dipole_e_Å": 0.16}, {"state": "the path's start", "is": "a minimum", "energy_eV": -0.31, "lengths_Å": {"O89–O90": 1.46, "Si49–O89": 3.56}}, {"state": "the saddle", "is": "a saddle", "energy_eV": 0.07, "lengths_Å": {"O89–O90": 1.68, "Si49–O89": 1.9}, "imaginary_wavenumber_per_cm": 333, "stiff_vibrations_per_cm": [2109, 3554, 3687, 3701, 3749], "bonded_neighbours_Å": {"Si49": "O84 1.66, O86 1.68, O89 1.90, H87 1.88, Si58 2.51, Si46 2.52", "O89": "H91 0.97, Si49 1.90", "O90": "H92 0.98"}, "hirshfeld_charges_e": {"Si49": 0.29, "O89": -0.07, "O90": -0.2}, "gap_eV": {"r²SCAN+rVV10": 1.47, "HSE06-D3(BJ)": 2.03}, "dipole_e_Å": -0.14}, {"state": "the path's end", "is": "a minimum", "energy_eV": -5.58, "lengths_Å": {"O89–O90": 2.96, "Si49–O89": 1.65}, "stiff_vibrations_per_cm": [1639, 2199, 3707, 3773, 3792, 3852], "bonded_neighbours_Å": {"Si49": "O84 1.64, O86 1.64, O89 1.65, Si46 2.40", "O89": "Si49 1.65, Si58 1.65", "O90": "H92 0.96, H91 0.97"}, "hirshfeld_charges_e": {"Si49": 0.4, "O89": -0.27, "O90": -0.31}, "gap_eV": {"r²SCAN+rVV10": 2.05, "HSE06-D3(BJ)": 2.49}, "dipole_e_Å": -0.19, "other_bonds_since_the_reactants": "Si58–O89 and O90–H91 formed, and Si49–Si58 and O89–H91 parted"}]}, "structures": {"about": "Positions in Å of the reacting groups and the atoms that hold them, with the vacuum along +z. The minima and saddles are r²SCAN+rVV10's. The slab is periodic in its plane, so two bonded atoms may be printed a cell apart.", "the path's start": "Si46 5.81 2.71 13.11; Si49 6.18 3.71 15.28; Si58 7.74 5.45 14.94; O84 7.07 2.66 16.22; O86 4.84 3.62 16.31; H87 5.08 5.16 14.65; O89 5.71 6.29 17.68; O90 4.62 5.57 18.32; H91 6.41 6.15 18.33; H92 4.52 4.85 17.67", "the saddle": "Si46 5.85 2.77 13.18; Si49 6.04 3.75 15.50; Si58 7.77 5.47 14.90; O84 7.01 2.73 16.38; O86 4.56 3.18 16.07; H87 4.97 5.04 14.64; O89 5.94 5.14 16.79; O90 4.92 4.99 18.10; H91 6.74 5.08 17.33; H92 4.48 4.20 17.74", "the path's end": "Si46 5.85 2.67 13.13; Si49 5.95 3.49 15.39; Si58 7.91 5.69 14.98; O84 6.88 2.53 16.32; O86 4.51 3.33 16.17; H87 4.69 4.63 14.20; O89 6.52 5.02 15.57; O90 5.88 6.39 18.12; H91 5.98 5.90 17.29; H92 4.93 6.35 18.30"}, "notes_on_the_results": {"doubts": ["By the path's end, Si49–Si58 and O89–H91 parted too. The search didn't ask for that, and the energies include it."]}, "run_times": ["relaxations with the learned potential PET-MAD and D3(BJ), 2 runs (85 to 88 atoms): 46 to 377 s each on 8 vCPUs (AMD EPYC).", "search for the lowest product with the learned potential PET-MAD and D3(BJ), 2 runs (88 to 92 atoms): 433 to 696 s each on 16 vCPUs (AMD EPYC).", "search for the step's paths with the learned potential PET-MAD and D3(BJ), 2 runs (92 atoms): 3,273 to 4,654 s each on 16 vCPUs (AMD EPYC).", "starts for a second search with the learned potential PET-MAD and D3(BJ), 2 runs (92 atoms): 216 to 348 s each on 8 vCPUs (AMD EPYC, Intel Xeon).", "searches for saddles and their ends with a learned potential, and not DFT, 2 runs (92 atoms): 247 to 345 s each on one shared H100.", "single points of a molecule or a capped cluster in HSE06-D3(BJ), ωB97M-V, r²SCAN+rVV10, in a triple-zeta basis, in PySCF, 5 runs (4 to 28 atoms): 19 to 319 s each on 8 vCPUs (AMD EPYC, Intel Xeon).", "CCSD(T) of a molecule or a capped cluster in a triple-zeta basis, with MP2 in a quadruple-zeta one, in PySCF, 4 runs (24 to 28 atoms): 848 to 3,609 s each on 16 vCPUs (AMD EPYC, Intel Xeon).", "CCSD(T) of a molecule or a capped cluster in a triple-zeta basis, with MP2 in a quadruple-zeta one, in PySCF (4 atoms): 10 s on 8 vCPUs (AMD EPYC).", "search for open lines to the bond with the learned potential PET-MAD and D3(BJ) (92 atoms): 909 s on 16 vCPUs (AMD EPYC).", "search for an intact product with the learned potential PET-MAD and D3(BJ) (92 atoms): 667 s on 16 vCPUs (AMD EPYC)."]}